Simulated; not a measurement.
{"formula": "Rb2SnTeS5", "space_group": "Cmc2_1", "property": "Mössbauer parameters", "of": {"nucleus": "119Sn"}, "method": {"name": "r²SCAN+rVV10", "program": "dft", "known_error": "In our tests its isomer shifts missed 27 measured ones by 0.12 mm/s on average, and its splittings were typically a quarter off, and too large for tin(II)."}, "notes": ["The parameters are for atoms at rest. Velocities are for the γ ray of 23.87 keV. The splitting has the sign of eQVzz, for the excited level's tabulated quadrupole moment Q of −132 mb (Stone, IAEA, INDC(NDS)-0833, 2021).", "The isomer shift is against CaSnO₃ or SnO₂, from the density at the nucleus by a straight line that is fitted to the measured shifts of 27 sites. How well it ranks similar crystals hasn't been tested.", "Spin–orbit coupling is left out, which can move the gradients at and beside Sn and Te. In our tests it moved some heavy elements' by next to nothing, and Bi's in Bi₂Se₃ by over half.", "The remaining notes are on the crystal's structure and ground state.", "The gap in r²SCAN+rVV10 is typically 20 to 30% too narrow, by our tests."], "structure": {"cell": {"a": 3.926, "b": 19.258, "c": 13.883}, "sites": [["Rb", "4a", 0, 0.109, 0], ["Rb", "4a", 0, 0.136, 0.371], ["Sn", "4a", 0, 0.438, 0.2458], ["Te", "4a", 0, 0.2221, 0.6487], ["S", "4a", 0, 0.0455, 0.6378], ["S", "4a", 0, 0.2784, 0.0248], ["S", "4a", 0, 0.3157, 0.2915], ["S", "4a", 0, 0.339, 0.683], ["S", "4a", 0, 0.5021, 0.3862]], "relaxed_in": "r²SCAN+rVV10", "starting_structure": "a calculated one from the Alexandria database"}, "values": {"sites": {"Sn": {"isomer_shift_mm_per_s": 1.35, "quadrupole_splitting_mm_per_s": 1.11, "Vzz_1e21_V_per_m2": -13.4, "asymmetry": 0.12, "Vzz_axis": "towards a neighbouring S"}}}, "ground_state": {"method": "r²SCAN+rVV10", "program": "dft", "energy_above_hull_meV_per_atom": 34, "magnetic_order": "none"}, "notes_on_the_results": {"notes": ["By Löwdin's projections, Sn's valence shell holds 1.18 s and 1.99 p electrons, of which the p orbital along the axis of Vzz holds 0.68 electrons, and the two across it 0.65 each on average. These counts move charge from anions to cations, so they compare only between sites with like neighbours, and to about 0.03 electron. In our tests an imbalance of under 0.2 electron followed the gradient poorly. In a few test crystals an s electron was worth about +3.6 mm/s of shift, and a p electron −0.4."]}, "run_times": {"this_property": ["r²SCAN+rVV10 single point with electric field gradients (18 atoms, 80 k-points): 15 s on 16 vCPUs (Intel Xeon).", "r²SCAN+rVV10 single point (18 atoms, 80 k-points): 28 s on 16 vCPUs (Intel Xeon).", "Together these used 11 vCPU-minutes."]}}